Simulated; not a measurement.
{"material": "TiTe on 6H-SiC(000-1)", "family": "contacts to silicon carbide", "design": {"semiconductor": "6H-SiC", "face": "(000-1)", "contact": "TiTe"}, "name": "TiTe on 6H-SiC(000-1)", "semiconductor": "6H-SiC", "semiconductor_face": "(000-1)", "contact": "TiTe", "contact_structure": "relaxed from COD 1539681", "contact_space_group": "P6_3/mmc", "spin": "none, so any magnetic order is left out", "terminating_element": null, "segregated_element": null, "method": "Periodic cells of alternating semiconductor and contact, each with two interfaces and its own orientation of the contact, which takes the strain. The learned potential PET-MAD chose each cell's endings and arrangement. Our DFT code then relaxed all but the semiconductor's middle in r²SCAN (PAW, 480 eV). A barrier joins r²SCAN's Fermi level to the bulk's HSE06 band edges through the electrostatic potential in that middle, with spin–orbit coupling in the valence edge. It is the named face's, and the interface energy is the mean of that face's and the opposite one's. The interface energy is against the bulk semiconductor and the strained contact, whose strain energy is the learned potential's, at the chemical potentials given, which are in the middle of any range that is left free, and against the pure element for any added atoms. That with no reservoir has each cell at the potentials that favour it least, of those that the two crystals allow. A relaxation has settled once its forces are under 0.12 eV/Å and the next step promises under 0.03 eV, or once they are under 0.35 eV/Å and two steps have gained under 0.03 eV.", "check_against_measurements": {"summary": "This method failed its comparison with measurements on such contacts. Against 8 published barriers of cleanly laid or reacted contacts on bare 6H-SiC, it was 0.39 eV off (root mean square), and 0.18 eV too high on average. Seven more, on oxygen-covered 3C-SiC, were 0.71 eV too low. Over all 15, the difference between two contacts was 0.51 eV off, which is worse than the 0.41 eV of predicting none, and had the right sign in only 12 of 23 pairs that differ by 0.2 eV or more. Most compounds, and interface energies, are unchecked. The calculated gaps are 0.11 to 0.14 eV under the measured ones in Hara's thesis (Kyoto University). So these values are this method's, and aren't known to be a real contact's.", "properties": {}}, "notes": ["with one cell, the barrier is that of the arrangement found, and another search could give a different one", "on this polar face the barrier is rough, as the potential's slope in the semiconductor's middle is followed in a straight line to the face", "every interface is clean and at 0 K; the search lets the outer 3 to 4 Å of each crystal mix, which for a reactive metal can take up most or all of the contact, as that may be only 11 Å thick", "the search is short and can miss the lowest arrangement, and the barriers have no image lowering or band bending", "the k-mesh is shifted to leave out the zone's centre, so states at a band's very edge aren't sampled; a negative barrier means that the Fermi level lies in the band, and its size is rough", "VASP supplied the band edges' small steps from the k-mesh to the true extrema, and the spin–orbit shift", "the search could add or remove outer atoms, so the element that meets the contact needn't be the one that usually ends this face"], "electron_barrier_eV": 0.47, "hole_barrier_eV": 2.44, "hse06_band_gap_eV": 2.91, "interface_energy_J_per_m2": 1.48, "interface_energy_with_no_reservoir_J_per_m2": 2.59, "values_are": "means over the cells", "cells_without_a_result": 0, "barrier_standard_error_eV": 0.27, "barrier_standard_error_is": "from the 0.27 eV by which such a contact's cells usually scatter", "chemical_potentials_against_the_elements_eV": {"Si": -0.36, "C": -0.36, "Ti": -0.69, "Te": -0.69}, "cells": [{"contact_face": "(0001)", "contact_strains_percent": [-4.1, -4.1], "area_angstrom2": 32.8, "formula": "C35Si32Te9Ti14", "electron_barrier_eV": 0.47, "hole_barrier_eV": 2.44, "interface_energy_J_per_m2": 1.48, "rough_electron_barrier_at_the_opposite_face_eV": 0.87, "k_mesh": [6, 6, 1], "largest_force_eV_per_angstrom": 0.082, "relaxation_settled": true, "thickest_mixed_layer_angstrom": 0.1, "contact_atoms": 23, "contact_atoms_over_3.6_angstrom_from_the_semiconductors": 13, "structure_from_the_learned_potential": {"lattice_angstrom": [[6.153, 0.0, 0.0], [3.077, 5.329, 0.0], [0.475, 0.954, 34.404]], "species": ["Te", "Te", "Te", "Ti", "Ti", "Ti", "C", "C", "C", "Ti", "Si", "Si", "Si", "Si", "C", "C", "C", "C", "Si", "Si", "Si", "Si", "C", "C", "C", "C", "Si", "Si", "Si", "Si", "C", "C", "C", "C", "Si", "Si", "Si", "Si", "C", "C", "C", "C", "Si", "Si", "Si", "Si", "C", "C", "C", "C", "Si", "Si", "Si", "Si", "C", "C", "C", "C", "Si", "Si", "Si", "Si", "C", "C", "C", "C", "Si", "Si", "Si", "Si", "C", "C", "C", "C", "Ti", "Ti", "Ti", "Ti", "Te", "Te", "Te", "Ti", "Ti", "Ti", "Te", "Te", "Te", "Ti", "Ti", "Ti"], "cartesian_positions_angstrom": [[5.626, 2.513, -12.844], [2.649, 0.828, -12.85], [2.571, 4.472, -12.704], [4.863, 4.153, -10.79], [7.513, 2.63, -10.789], [3.449, 1.112, -10.189], [1.396, 0.756, -9.813], [3.262, 3.149, -9.782], [6.618, 4.135, -9.763], [8.772, 5.114, -9.719], [6.255, 3.664, -7.938], [1.506, 0.874, -7.917], [3.129, 3.384, -7.891], [4.581, 0.956, -7.792], [3.042, 5.258, -7.338], [1.534, 2.636, -7.249], [4.726, 2.723, -7.22], [3.049, 0.051, -7.191], [-0.016, -0.024, -5.384], [1.533, 2.656, -5.355], [6.141, 5.345, -5.325], [4.65, 2.686, -5.338], [4.621, 0.894, -4.731], [6.171, 3.566, -4.706], [1.512, 0.881, -4.726], [3.08, 3.543, -4.734], [4.615, 0.888, -2.831], [6.153, 3.553, -2.831], [1.538, 0.888, -2.831], [3.077, 3.553, -2.831], [3.077, 1.776, -2.204], [4.615, 4.441, -2.204], [6.153, 1.776, -2.204], [7.692, 4.441, -2.204], [3.077, 1.776, -0.317], [4.615, 4.441, -0.317], [6.153, 1.776, -0.317], [7.692, 4.441, -0.317], [0.0, 0.0, 0.307], [1.538, 2.664, 0.307], [6.153, 5.329, 0.307], [4.615, 2.664, 0.307], [0.0, 0.0, 2.2], [1.538, 2.664, 2.2], [6.153, 5.329, 2.2], [4.615, 2.664, 2.2], [3.077, 1.776, 2.831], [4.615, 4.441, 2.831], [6.153, 1.776, 2.831], [7.692, 4.441, 2.831], [3.077, 1.774, 4.712], [4.615, 4.439, 4.712], [6.153, 1.774, 4.712], [7.691, 4.438, 4.712], [4.615, 0.886, 5.348], [6.153, 3.55, 5.35], [1.539, 0.886, 5.348], [3.077, 3.55, 5.348], [6.153, 3.55, 7.221], [1.538, 0.885, 7.22], [4.614, 0.885, 7.221], [3.076, 3.549, 7.22], [-0.0, -0.003, 7.85], [1.539, 2.661, 7.855], [3.076, -0.002, 7.856], [4.614, 2.661, 7.856], [0.003, -0.004, 9.724], [7.681, 2.667, 9.731], [6.156, 5.311, 9.731], [4.629, 2.669, 9.732], [6.155, 3.55, 10.397], [4.622, 0.879, 10.403], [3.081, 3.556, 10.403], [1.534, 0.883, 10.403], [3.077, 1.773, 11.794], [7.737, 4.424, 11.954], [6.123, 1.739, 11.949], [4.605, 4.484, 11.959], [6.148, 3.543, 14.128], [3.067, 5.33, 14.153], [3.075, 1.771, 14.426], [5.197, 1.774, 16.112], [2.006, 3.611, 16.096], [5.077, 5.261, 16.096], [4.065, 0.001, 17.929], [1.059, 1.786, 17.942], [4.085, 3.535, 17.94], [5.15, 1.718, 19.737], [2.064, 3.631, 19.815], [5.069, 5.312, 19.814]]}, "structure_relaxed_in_r2scan": {"lattice_angstrom": [[6.153, 0.0, 0.0], [3.077, 5.329, 0.0], [0.454, 0.915, 34.425]], "species": ["Te", "Te", "Te", "Ti", "Ti", "Ti", "C", "C", "C", "Ti", "Si", "Si", "Si", "Si", "C", "C", "C", "C", "Si", "Si", "Si", "Si", "C", "C", "C", "C", "Si", "Si", "Si", "Si", "C", "C", "C", "C", "Si", "Si", "Si", "Si", "C", "C", "C", "C", "Si", "Si", "Si", "Si", "C", "C", "C", "C", "Si", "Si", "Si", "Si", "C", "C", "C", "C", "Si", "Si", "Si", "Si", "C", "C", "C", "C", "Si", "Si", "Si", "Si", "C", "C", "C", "C", "Ti", "Ti", "Ti", "Ti", "Te", "Te", "Te", "Ti", "Ti", "Ti", "Te", "Te", "Te", "Ti", "Ti", "Ti"], "cartesian_positions_angstrom": [[5.648, 2.567, -12.849], [2.666, 0.866, -12.884], [2.587, 4.506, -12.703], [4.874, 4.156, -10.761], [7.542, 2.641, -10.754], [3.437, 1.057, -10.227], [1.408, 0.738, -9.815], [3.269, 3.128, -9.801], [6.623, 4.102, -9.725], [8.757, 5.092, -9.718], [6.253, 3.652, -7.918], [1.513, 0.867, -7.921], [3.139, 3.392, -7.89], [4.578, 0.963, -7.825], [3.042, 5.263, -7.33], [1.547, 2.631, -7.248], [4.72, 2.717, -7.216], [3.053, 0.05, -7.19], [-0.016, -0.022, -5.381], [1.537, 2.653, -5.357], [6.14, 5.346, -5.329], [4.648, 2.685, -5.338], [4.62, 0.894, -4.726], [6.172, 3.565, -4.703], [1.514, 0.881, -4.72], [3.079, 3.544, -4.727], [4.615, 0.888, -2.831], [6.153, 3.553, -2.831], [1.538, 0.888, -2.831], [3.077, 3.553, -2.831], [3.077, 1.776, -2.204], [4.615, 4.441, -2.204], [6.153, 1.776, -2.204], [7.692, 4.441, -2.204], [3.077, 1.776, -0.317], [4.615, 4.441, -0.317], [6.153, 1.776, -0.317], [7.692, 4.441, -0.317], [0.0, 0.0, 0.307], [1.538, 2.664, 0.307], [6.153, 5.329, 0.307], [4.615, 2.664, 0.307], [0.0, 0.0, 2.2], [1.538, 2.664, 2.2], [6.153, 5.329, 2.2], [4.615, 2.664, 2.2], [3.077, 1.776, 2.831], [4.615, 4.441, 2.831], [6.153, 1.776, 2.831], [7.692, 4.441, 2.831], [3.077, 1.776, 4.716], [4.615, 4.44, 4.717], [6.154, 1.775, 4.717], [7.693, 4.44, 4.717], [4.615, 0.888, 5.348], [6.154, 3.552, 5.347], [1.539, 0.888, 5.348], [3.078, 3.551, 5.348], [6.155, 3.551, 7.231], [1.539, 0.886, 7.234], [4.617, 0.886, 7.234], [3.078, 3.552, 7.233], [0.001, -0.002, 7.853], [1.539, 2.664, 7.857], [3.078, -0.002, 7.858], [4.617, 2.662, 7.858], [0.001, -0.003, 9.739], [7.686, 2.669, 9.743], [6.154, 5.316, 9.744], [4.627, 2.667, 9.744], [6.155, 3.551, 10.397], [4.617, 0.879, 10.38], [3.084, 3.553, 10.38], [1.535, 0.889, 10.377], [3.076, 1.774, 11.798], [7.737, 4.426, 11.91], [6.13, 1.742, 11.899], [4.604, 4.485, 11.908], [6.147, 3.546, 14.099], [3.071, 5.334, 14.112], [3.072, 1.78, 14.478], [5.206, 1.779, 16.123], [1.99, 3.642, 16.099], [5.074, 5.243, 16.098], [4.062, 0.014, 17.939], [1.064, 1.785, 17.949], [4.072, 3.538, 17.946], [5.159, 1.734, 19.746], [2.058, 3.634, 19.834], [5.061, 5.301, 19.83]]}}], "notes_on_the_results": {"notes": ["the search could add or remove atoms at the chemical potentials given, as if from a reservoir, and the interface energy includes what that gained; had the two crystals been their only source, with pure elements left over, the same cells would give 2.59 J/m², or less if those elements reacted in turn"]}, "run_times": ["structure search with the learned potential PET-MAD (90 atoms): 559 s on 16 vCPUs (AMD EPYC).", "r²SCAN relaxation in our DFT code (90 atoms): 160 s on 16 vCPUs (Intel Xeon).", "r²SCAN single point in our DFT code (90 atoms): 337 s on 16 vCPUs (Intel Xeon)."]}